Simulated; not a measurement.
{"formula": "Tl3Sc(AsO4)2", "space_group": "P-3m1", "property": "band gap", "method": {"name": "HSE06, without phonons or spin–orbit coupling, but for the values that name the coupling", "program": "dft", "known_error": "In our tests on 56 compounds of Tl, Pb or Bi, HSE06 without spin–orbit coupling missed the measured gap by 0.5 eV on average, and was usually too wide."}, "notes": ["HSE06's band edges were sought on its k-mesh, at points where the ground state's bands lie at or near their edges, and where its own levels pointed to a narrower gap. So a place that symmetry doesn't fix is usually taken from those bands, and is only rough.", "The change that spin–orbit coupling makes to the gap is from HSE06 made self-consistent with it.", "In our tests on 16 gaps under 4 eV, HSE06 with the coupling was 0.2 eV narrower than measured on average, and it can be 1 eV narrower in an ionic crystal.", "Coordinates of k are in the reciprocal axes of the conventional cell."], "values": {"band_gap_eV": 4.31, "gap_type": "indirect", "valence_top_at": "near k = (0.38, 0.23, 0.5)", "conduction_bottom_at": "L", "least_direct_gap_eV": 4.34, "least_direct_gap_at": "L", "band_gap_with_spin_orbit_eV": 4.14, "least_direct_gap_with_spin_orbit_eV": 4.18}, "structure": {"cell": {"a": 5.726, "c": 8.002}, "sites": [["Tl", "1a", 0, 0, 0], ["Tl", "2d", "1/3", "2/3", 0.2496], ["Sc", "1b", 0, 0, 0.5], ["As", "2d", "1/3", "2/3", 0.7228], ["O", "2d", "1/3", "2/3", 0.9307], ["O", "6i", 0.1718, 0.8282, 0.653]], "relaxed_in": "r²SCAN", "starting_structure": "a calculated one from the Alexandria database"}, "ground_state": {"method": "r²SCAN", "program": "dft", "energy_above_hull_meV_per_atom": 28, "band_gap_eV": 3.67, "band_gap_with_spin_orbit_eV": 3.5, "magnetic_order": "none"}, "notes_on_the_results": {"notes": ["At their nearest, the two edges' k-points lie 0.25 Å⁻¹ apart."]}, "run_times": {"this_property": ["HSE06 single point with band energies, 2 runs (14 atoms): 10 s (36 k-points, bands at 5 k-points) and 14 s (18 k-points, bands at 2 k-points) on 16 vCPUs.", "HSE06+SOC single point with band energies (14 atoms, 18 k-points, bands at 2 k-points): 50 s on 16 vCPUs (AMD EPYC).", "Together these used 20 vCPU-minutes."]}}